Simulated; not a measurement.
{"formula": "Ni9Ga2As", "space_group": "P4/mmm", "property": "plasma frequency and Fermi velocity", "method": {"name": "r²SCAN", "program": "The DFT code and BoltzTraP2 26.3.1", "known_error": "In our tests on 28 metals, its plasma frequencies missed the measured ones by 13% in the median and were mostly too high, most of all in the magnets Fe and FeSn, at 1.7 and 2.6 times the measured."}, "notes": ["BoltzTraP2 interpolated the bands from 1330 irreducible k-points. The sums over the Fermi surface are at 300 K, without spin–orbit coupling. The plasma frequency is Drude's, unscreened. All electrons are taken to have one mean free path λ, which isn't calculated. Correlations that make electrons heavier are left out.", "These are the figures of the magnetic order that is given, and can change much with that order."], "caution": "The crystal's structure or ground state is in some doubt; see the notes after the results.", "structure": {"cell": {"a": 3.535, "c": 10.65}, "sites": [["Ni", "1a", 0, 0, 0], ["Ni", "2e", 0, 0.5, 0.5], ["Ni", "2g", 0, 0, 0.3326], ["Ni", "4i", 0, 0.5, 0.1665], ["Ga", "2h", 0.5, 0.5, 0.3354], ["As", "1c", 0.5, 0.5, 0]], "relaxed_in": "r²SCAN", "starting_structure": "a calculated one from the Alexandria database"}, "values": {"plasma_frequency_eV": 1.92, "rms_fermi_velocity_1e5_m_per_s": 1.86, "resistivity_times_mean_free_path_1e-16_ohm_m2": 28.8, "lowest_plasma_frequency_eV": 0.92, "highest_plasma_frequency_eV": 2.26, "resistivity_times_mean_free_path_along_best_axis_1e-16_ohm_m2": 20.5, "resistivity_times_mean_free_path_along_worst_axis_1e-16_ohm_m2": 153}, "ground_state": {"method": "r²SCAN", "program": "dft", "energy_above_hull_meV_per_atom": 14, "magnetic_order": "antiferromagnetic", "kind_of_order_is_decided_in_this_method": false}, "notes_on_the_results": {"notes": ["The plasma frequency is 2.26 eV in the ab plane and 0.92 along c, with a root mean square of 1.92. On their own k-mesh, these sums have 0.45 states per eV and atom at the Fermi level.", "The resistivity times λ is 20.5 × 10⁻¹⁶ Ω m² in the ab plane and 153 along c, with a harmonic mean of 28.8.", "The remaining notes are on the crystal's structure and ground state.", "The magnetic order is undecided, since the lowest states are too close to rank with confidence. DFT often gives a metal weak moments that the real one lacks, so this one's may not be real."]}, "run_times": {"this_property": ["r²SCAN single point with band energies, 20 runs (24 atoms, 392 k-points, spin-polarised): from 61 s (bands at 56 k-points) to 2.3 min (bands at 160 k-points) on 16 vCPUs (AMD EPYC), summing to 36 min.", "BoltzTraP2, band interpolation and Boltzmann transport, 5 runs (24 atoms): from 7 s (34 bands, 56 irreducible k-points) to 36 s (38 bands, 1,330 irreducible k-points) on 4 vCPUs (AMD EPYC), summing to 71 s.", "Together these used 9.6 vCPU-hours."]}}